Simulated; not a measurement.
{"formula": "CuAlO2", "space_group": "P6_3/mmc", "property": "point defect", "of": {"defect": "Sm on Cu's site"}, "method": {"name": "HSE06 supercell at one k-point, with the atoms held where r²SCAN left them after a search in PBEsol, and corrected for its size, with the 4f electrons of Sm held in the core, as many as Sm³⁺ has", "program": "VASP 6.6.1, with our DFT code for the band gap and the permittivities, and pydefect 0.10.1 for the correction", "known_error": "This sort of defect wasn't checked systematically, but donors' levels deeper than 0.1 eV were 0.3 eV from measured ones on average, and anion vacancies' 0.5 eV; any level at which the 4f shell of Sm gains or loses an electron is missing, and so is any charge that needs one."}, "notes": ["Charges from +2 to −2 were calculated, in a supercell of 96 atoms whose images lie 9.9 Å apart. There, at one mean-value k-point, away from Γ, VASP relaxed 15 defect structures with PBEsol, and then, with r²SCAN, the best at each charge that the defect held. A relaxation stops, often at its first step in the second functional, once it is predicted to gain under 4 meV more in the first or 8 meV in the second, and that gain is counted. One that runs out of steps may have up to 50 meV left. The size correction (after Kumagai and Oba) uses a static permittivity of 6.7 to 10.2 by axis.", "The 4f electrons of Sm are held in the core, so any band edge, level or trapping that they would bring is left out.", "Each charge's spin was chosen at a k-point that splits degenerate levels, and in PBEsol unless another came close there, so a higher one may be the true one. Only the nearest neighbours are listed, so longer bonds may be left out.", "The remaining notes are on the crystal's structure and ground state.", "r²SCAN puts Cu's and Ag's filled d levels too high, so such a compound's gap is typically 0.8 to 1.5 eV too narrow, and can close."], "caution": "Some of these results are doubtful; see the notes after them.", "values": {"host_band_gap_eV": 3.49, "stable_charges": [2, 1, 0], "further_charges_may_be_stable": true, "transition_levels": [{"charges": "+2/+1", "above_valence_band_eV": 2.26, "below_conduction_band_eV": 1.23}, {"charges": "+1/0", "above_valence_band_eV": 2.9, "below_conduction_band_eV": 0.59}]}, "structure": {"cell": {"a": 2.845, "c": 11.295}, "sites": [["Cu", "2c", "1/3", "2/3", 0.25], ["Al", "2a", 0, 0, 0], ["O", "4f", "1/3", "2/3", 0.0853]], "relaxed_in": "r²SCAN", "starting_structure": "a measured one from the Crystallography Open Database"}, "ground_state": {"method": "r²SCAN", "program": "our DFT code", "energy_above_hull_meV_per_atom": 0, "magnetic_order": "none"}, "notes_on_the_results": {"notes": ["VASP then ran HSE06 on four of the defect's structures and on the perfect cell, with the atoms held. Those are the states that were stable in r²SCAN or might become so, and the hybrid hasn't tested any other charge. The valence-band top is the perfect cell's highest level, moved by r²SCAN's step from its k-point to the true top, and the gap of 3.5 eV is HSE06's by our DFT code.", "A charge of −1 isn't counted, since its last carriers may belong to the host, and stay near the defect only in so small a cell. But it may be a real state of the defect.", "As the Fermi level rises through the gap, the defect's charge seems to go from +2 to +1, then 0, then −1. (+2/+1) lies 2.26 eV above the valence-band top and 1.23 eV below the conduction-band bottom. (+1/0) lies 2.90 eV above the valence-band top and 0.59 eV below the conduction-band bottom. (0/−1) isn't settled, and came out 3.40 eV above the valence-band top and 0.09 eV below the conduction-band bottom.", "Counting from the valence-band top, the study from r²SCAN's energies, in the same gap, has (+2/+1) at 2.33 eV; (+1/0) at 3.25 eV.", "At a charge of +2, it has 4 O at 2.19 to 2.65 Å and 2 Cu at 2.64 Å, where Cu had 2 O at 1.86 Å and 1 Cu at 2.84 Å, and lies 1.1 Å off the site. At a charge of +1, with one unpaired electron and 36% of the atoms' spin on one Sm, it has 4 O at 2.20 to 2.69 Å and 2 Cu at 2.63 Å, where Cu had 2 O at 1.86 Å, and lies 1.1 Å off the site. At a charge of 0, with two unpaired electrons and 52% of the atoms' spin on one Sm and two Cu, it has 4 O at 2.23 to 2.70 Å and 2 Cu at 2.60 Å, where Cu had 2 O at 1.86 Å, and lies 1.1 Å off the site. At a charge of −1, with one unpaired electron and 67% of the atoms' spin on seven Cu and one Sm, it has 6 O at 2.29 to 2.64 Å and 2 Cu at 2.60 Å, where Cu had 2 O at 1.86 Å, and lies 1.3 Å off the site, and 2 Cu atoms have moved 0.7 to 0.8 Å away from the defect's site.", "HSE06 often makes so wide a gap too narrow, by a few tenths of an eV or, in the widest, by over 2 eV, so levels may lie further from one edge or both than is given, and one just inside the true gap may be missed."]}, "run_times": {"this_property": ["Our DFT code, r²SCAN single point (8 atoms, 128 k-points): 3 s on 4 vCPUs (AMD EPYC 9R45).", "Our DFT code, HSE06 single point with band energies (8 atoms, 128 k-points, bands at 4 k-points): 19 s on 16 vCPUs (Intel Xeon).", "Our DFT code, r²SCAN single point with band energies (8 atoms, 300 k-points, bands at 4 k-points): 5 s on 4 vCPUs (Intel Xeon 6975P-C).", "Our DFT code, r²SCAN DFPT Γ-point phonons, permittivity and Born charges with their ground state (8 atoms, 300 k-points, further k-points of its own for the field's response): 28 s on 4 vCPUs (AMD EPYC 9R45).", "pydefect, finite-size charge corrections, 19 runs: 2 to 4 s each on 4 vCPUs (AMD EPYC), summing to 52 s.", "Its runs, timed or not, include those on the perfect crystal, and the semilocal search for the defect's structures."]}}